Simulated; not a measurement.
{"formula": "AlSiP3", "space_group": "Pnma", "property": "Bader charges", "method": {"name": "r²SCAN, with Bader's analysis of the density", "program": "our DFT code", "known_error": "In our tests on over 100 crystals, our DFT code's and VASP's mean charges of an element differed by 0.01 e in the median, and by about 0.3 e at most, in perchlorates, where our DFT code's match a calculation with all the electrons."}, "notes": ["Sites are numbered by element in the order of the structure's list, and are given only where an element's atoms differ by 0.05 e or more.", "A Bader charge is not an oxidation state: in a salt it's usually smaller, and in an alloy it also counts how the atoms share the space.", "Our own script averages the atoms' charges, and gives any maximum of the density on a bond between two like atoms of a non-metal or metalloid to those atoms."], "values": {"mean_charges_e": {"Al": 2.17, "Si": 2.08, "P": -1.42}, "charges_of_unlike_sites_e": {"P1": -1.7, "P2": -1.27}, "mean_basin_volumes_Å3": {"Al": 5.8, "Si": 8.4, "P": 24.9}}, "structure": {"cell": {"a": 5.887, "b": 9.886, "c": 6.113}, "sites": [["Al", "4a", 0, 0, 0], ["Si", "4c", 0.0001, 0.25, 0.4378], ["P", "4c", 0.1136, 0.25, 0.0878], ["P", "8d", 0.1101, 0.0588, 0.6069]], "relaxed_in": "r²SCAN", "starting_structure": "a measured one from the Crystallography Open Database"}, "ground_state": {"method": "r²SCAN", "program": "our DFT code", "energy_above_hull_meV_per_atom": 12, "magnetic_order": "none"}, "notes_on_the_results": {"notes": ["The remaining notes are on the crystal's structure and ground state.", "At its size, the gap in r²SCAN is typically 20 to 40% too narrow, by our tests, and can be under half the real one."]}, "run_times": {"this_property": ["Our DFT code, r²SCAN single point with Bader charges (20 atoms, 120 k-points): 52 s on 4 vCPUs (AMD EPYC)."]}}